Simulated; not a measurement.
{"formula": "LaIrSbO6", "space_group": "P312", "property": "dielectric response", "method": {"name": "PBEsol+U (U = 2.5 eV on Ir) perturbation theory, at 0 K, in its magnetic order and averaged over that order's domains", "program": "dft", "known_error": "In our tests of PBEsol on magnetic insulators, nearly all with a U, the electronic permittivity was typically 17% above the measured one (17 crystals, whose mean errors ran from 5 to 40%), and the static one typically 15% off, mostly too high, and at worst by about 43% (19, many measured at room temperature), but no tested crystal had a moment on a 4d or 5d metal."}, "notes": ["The indices and the reflectance, at normal incidence, hold well below the gap and above the vibrations, and the polarisability is by Clausius and Mossotti's relation. A single permittivity is a mean over directions, and the single index and the reflectance follow from the mean electronic permittivity. The principal indices are listed lowest first, and the birefringence is their spread.", "Tensors have x along a and y in the plane of a and b, and a Born tensor is that of the atom at its site's listed position, with a row for each direction of the field.", "The listed frequencies are harmonic, at Γ and transverse, with each degenerate set given once. Stability away from Γ wasn't calculated.", "The static permittivity is for a cell that keeps its shape, so it leaves out any part from a piezoelectric strain.", "The values leave out spin–orbit coupling.", "The remaining notes are on the crystal's structure and ground state.", "The magnetic orders were compared without spin–orbit coupling, which is strong on Ir, and can change which is lowest.", "r²SCAN can choose the wrong magnetic order, or give one to a crystal that really has none."], "caution": "Some of these results are doubtful; see the notes after them.", "values": {"static_permittivity": 15.6, "electronic_permittivity": 5.88, "ionic_permittivity": 9.71, "refractive_index": 2.42, "principal_refractive_indices": [2.161, 2.545, 2.545], "birefringence": 0.384, "reflectance_below_the_gap": 0.173, "electronic_polarisability_Å3_per_formula_unit": 18.4, "static_permittivity_tensor": [[16.5, 0, 0], [0, 16.5, 0], [0, 0, 13.8]], "electronic_permittivity_tensor": [[6.48, 0, 0], [0, 6.48, 0], [0, 0, 4.67]], "born_charges_e": [{"site": "La", "mean": 4.73, "tensor": [[4.27, 0, 0], [0, 4.27, 0], [0, 0, 5.65]]}, {"site": "Ir", "mean": 3.12, "tensor": [[3.56, 0, 0], [0, 3.56, 0], [0, 0, 2.24]]}, {"site": "Sb", "mean": 4.57, "tensor": [[5.43, 0, 0], [0, 5.43, 0], [0, 0, 2.86]]}, {"site": "O", "mean": -2.07, "tensor": [[-2.08, -0.26, 0.18], [-0.45, -2.34, -0.92], [0.28, -0.97, -1.79]]}], "infrared_active_frequencies_cm-1": [118, 121, 168, 218, 247, 268, 281, 482, 494, 504, 550, 568, 602], "permittivity_that_each_adds": [2.01, 3.23, 0.09, 0.36, 0.24, 0.84, 0.02, 1.58, 0.59, 0.08, 0.61, 0.04, 0.03], "other_optical_frequencies_cm-1": [298, 570, 665], "highest_polar_longitudinal_frequency_cm-1": 664}, "structure": {"cell": {"a": 5.294, "c": 5.181}, "sites": [["La", "1a", 0, 0, 0], ["Ir", "1d", "1/3", "2/3", 0.5], ["Sb", "1f", "2/3", "1/3", 0.5], ["O", "6l", -0.0009, 0.3649, 0.2903]], "relaxed_in": "r²SCAN", "starting_structure": "a calculated one, made by putting other elements into a structure from the Materials Project or the Crystallography Open Database and relaxing it with the learned potential PET-OMat"}, "ground_state": {"method": "r²SCAN", "program": "dft", "energy_above_hull_meV_per_atom": 61, "magnetic_order": "ferromagnetic", "kind_of_order_is_decided_in_this_method": false}, "notes_on_the_results": {"notes": ["In r²SCAN the gap is under 0.3 eV, so the crystal was relaxed again in PBEsol+U, with a U of 2.5 eV on Ir. These results are for that crystal, and the structure that is given is the one from which it began. The new cell is 1.0% smaller, and its gap on the k-mesh is 0.55 eV.", "The k-mesh may be coarse for the vibrations. It wasn't refined further, since a small error in their forces would change the static permittivity by under 4%.", "The least direct gap is only 0.63 eV in PBEsol+U, whose gaps are usually too narrow, so the electronic permittivity and the figures that grow with it may be too large. In our tests r²SCAN's ε∞ was 7% above measurement in GaAs, but 29% in Cu₂O, whose band edge has d states.", "Of the 9.71 that the ions add to the mean permittivity, 3.23 comes from the vibration at 121 cm⁻¹ (kinetic energy 74% La and 14% Ir), 2.01 from that at 118 cm⁻¹ (50% La, 28% Ir and 19% O) and 1.58 from that at 482 cm⁻¹ (88% O). The polar vibrations' mean frequency, weighted by what each adds and taken over inverse squares, is 155 cm⁻¹.", "The lowest optical vibration's kinetic energy is 50% La, 28% Ir and 19% O, and the highest one's 100% O.", "With so narrow a gap the electronic permittivity can be far off.", "The remaining notes are on the crystal's structure and ground state.", "The magnetic order is undecided, since the lowest states are too close to rank with confidence.", "A distortion to a lower symmetry strains the crystal by up to 1.3% and shifts atoms by up to 0.04 Å, which is averaged out in the structure that is given.", "Without a U, the gap in r²SCAN of a compound with moments on an open d shell can be several times too narrow."]}, "run_times": {"this_property": ["PBEsol+U single point, 5 runs (9 atoms, spin-polarised): from 9 s (48 k-points, light settings) to 56 s (384 k-points) on 4 vCPUs (Intel Xeon), summing to 1.7 min.", "PBEsol+U search for the lowest filling of the orbitals, 2 runs (9 atoms, 3×3×3 k-mesh, spin-polarised, light settings): 10 to 46 s each on 4 vCPUs (Intel Xeon).", "PBEsol+U relaxation, 2 runs (9 atoms, spin-polarised): 22 s (300 k-points, 2 steps) and 27 s (144 k-points, 10 steps) on 16 vCPUs (Intel Xeon).", "PBEsol+U single point with band energies (9 atoms, 300 k-points, bands at 272 k-points, spin-polarised): 27 s on 16 vCPUs (Intel Xeon).", "PBEsol+U single point with band energies (9 atoms, 300 k-points, bands at 20 k-points, spin-polarised): 40 s on 4 vCPUs (Intel Xeon).", "PBEsol+U DFPT Γ-point phonons, permittivity and Born charges with their ground state (9 atoms, 300 k-points, further k-points of its own for the field's response, spin-polarised): 2.8 min on 16 vCPUs (Intel Xeon).", "Together these used 78 vCPU-minutes."]}}